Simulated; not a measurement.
{"formula": "Ac2AgOsO8", "space_group": "P-1", "property": "orbital make-up of the electronic states", "method": {"name": "r²SCAN, with Löwdin's projections of the states", "program": "our DFT code", "known_error": "In our tests on 61 crystals, our DFT code and VASP agreed within 0.05 eV on a centre and 1 point on a share nine times in ten, but another choice of orbitals often changes a share by 10 to 60% of itself, and typically moves a centre by 0.1 eV, or by 0.3 for an early metal's d and 0.7 for a metal's p."}, "notes": ["Our DFT code projects the states on free atoms' orbitals, made orthogonal by Löwdin's method, and our own script averages over energy, so counts and shares are approximate.", "A shell's centre is the mean energy of the middle 80% of its filled states, over all its element's atoms, and its marks are the means around their 10% and 90% points. Its count includes its share of the bonds, so a formally empty shell has one too.", "What a shell has below the lowest energy that is counted, as in the 2s bands of N, O and F, is left out, so its count can be short.", "Energies are from the Fermi level, and states are counted down to −12 eV. A shell may have gaps between its marks, so its centre is a mean and needn't be a level. Weight in a distant band can pull a mark far out, and the centre too.", "Densities of states are of both spins, and are converged to about 5%, except beside narrow peaks and in dips. Those at the Fermi level are averaged over about 0.1 eV, so beside a steep edge they take in its tail.", "The rest of the states lies in shells that aren't named, such as most elements' outer s, or in no orbital, as between the atoms. Most metals' empty p shells aren't projected on, so their neighbours' counts and shares take in part of that weight.", "The d shell of Ac is wide enough to take in part of the neighbours' states, so its weight in the filled states and at the Fermi level can be too high.", "The f shell of Ac is empty in the free atom, so its count is mixed in from other states, and its weight in the filled states and at the Fermi level depends much on the projection.", "These states are calculated without spin–orbit coupling, which would split Os 5d."], "caution": "The crystal's structure or ground state is in some doubt; see the notes after the results.", "values": {"filled_shells": {"Ag 4d": {"electrons_per_atom": 9.2, "centre_eV": -4.53, "lower_mark_eV": -5.9, "upper_mark_eV": -2.1}, "Ac 6d": {"electrons_per_atom": 1.0, "centre_eV": -3.6, "lower_mark_eV": -6.6, "upper_mark_eV": -1.6}, "Ac 5f": {"electrons_per_atom": 0.4, "centre_eV": -3.03, "lower_mark_eV": -6.2, "upper_mark_eV": -1.4}, "Os 5d": {"electrons_per_atom": 4.7, "centre_eV": -6.47, "lower_mark_eV": -7.3, "upper_mark_eV": -3.1}, "O 2p": {"electrons_per_atom": 4.7, "centre_eV": -3.21, "lower_mark_eV": -6.5, "upper_mark_eV": -1.4}}, "states_at_the_fermi_level_per_eV_per_atom": 0.19, "mean_states_per_eV_per_atom_in_ranges_from_the_fermi_level": {"−1.5 to 0 eV": 0.31, "−0.3 to 0 eV": 0.18, "0 to 0.3 eV": 0.19, "0 to 1.5 eV": 0.39}, "shares_at_the_fermi_level_percent": {"O 2p": 55, "Os 5d": 20, "Ag 4d": 16, "Ac 6d": 3, "Ac 5f": 1, "the rest": 5}, "states_at_the_fermi_level_per_eV_per_atom_of_its_element": {"Ag 4d": 0.36, "Ac 6d": 0.031, "Ac 5f": 0.016, "Os 5d": 0.45, "O 2p": 0.16}}, "structure": {"cell": {"a": 4.364, "b": 5.472, "c": 7.236, "alpha": 84.15, "beta": 87.24, "gamma": 84.68}, "sites": [["Ag", "1a", 0, 0, 0], ["Ac", "2i", 0.3024, 0.4856, 0.7572], ["Os", "1b", 0, 0, 0.5], ["O", "2i", 0.2026, 0.018, 0.7282], ["O", "2i", 0.2147, 0.2459, 0.3758], ["O", "2i", 0.2213, 0.6601, 0.0603], ["O", "2i", 0.2891, 0.7552, 0.4392]], "relaxed_in": "r²SCAN", "starting_structure": "a calculated one from the Alexandria database"}, "ground_state": {"method": "r²SCAN", "program": "our DFT code", "energy_above_hull_meV_per_atom": 18, "magnetic_order": "none"}, "notes_on_the_results": {"notes": ["Within 1.5 eV of the Fermi level the density of states, per eV and atom and averaged over about 0.1 eV, is highest (0.95) at −1.30 eV. Within 1.5 eV of the Fermi level it is lowest (0.005) at −0.80 eV.", "The remaining notes are on the crystal's structure and ground state.", "By the formula's charges, there are holes on its Ag or its anions, which r²SCAN may spread too far. So the real crystal may have moments or a gap, as most other salts with such holes do in our calculations."]}, "run_times": {"this_property": ["Our DFT code, r²SCAN single point with density of states (12 atoms, 280 k-points, 1,620-point k-mesh for the density of states): 97 s on 16 vCPUs (Intel Xeon)."]}}